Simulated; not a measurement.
{"formula": "Cs2PbIBrCl2", "space_group": "I4mm", "property": "electric field gradients and quadrupole couplings", "method": {"name": "r²SCAN+rVV10", "program": "dft", "known_error": "In our tests on 74 crystals, 83 quadrupole couplings of various elements lay typically 10% from the measured ones, and within 25% four times in five, though small ones can be far off."}, "notes": ["The gradients are for atoms at rest. Vzz is the tensor's principal value of largest size. A coupling is the size of eQVzz/h, for the isotope's tabulated quadrupole moment Q (Stone, IAEA, INDC(NDS)-0833, 2021). A site's number counts its element's sites in the structure's order.", "Spin–orbit coupling is left out, which can move the gradients at and beside Pb and I. In our tests it moved some heavy elements' by next to nothing, and Bi's in Bi₂Se₃ by over half.", "We haven't compared a gradient at Pb with measurement, so the known error doesn't cover it.", "The remaining notes are on the crystal's structure and ground state.", "Without spin–orbit coupling, the gap in r²SCAN+rVV10 of a halide of Tl or Pb is typically about 10% too narrow.", "With spin–orbit coupling a gap in r²SCAN+rVV10 is usually too narrow, so it needn't be nearer the real one than the gap without."], "structure": {"cell": {"a": 5.622, "c": 18.43}, "sites": [["Cs", "2a", 0, 0, 0], ["Cs", "2a", 0, 0, 0.2647], ["Pb", "2a", 0, 0, 0.6234], ["I", "2a", 0, 0, 0.7986], ["Br", "2a", 0, 0, 0.4627], ["Cl", "4b", 0, 0.5, 0.1274]], "relaxed_in": "r²SCAN+rVV10", "starting_structure": "a calculated one from the Open Quantum Materials Database"}, "values": {"sites": {"Cs1": {"Vzz_1e21_V_per_m2": -1.72, "asymmetry": 0.0, "isotope": "133Cs", "quadrupole_coupling_size_MHz": 0.143, "highest_NQR_line_MHz": 0.031}, "Cs2": {"Vzz_1e21_V_per_m2": 0.41, "asymmetry": 0.0, "isotope": "133Cs", "quadrupole_coupling_size_MHz": 0.034, "highest_NQR_line_MHz": 0.007}, "Pb": {"Vzz_1e21_V_per_m2": -11.6, "asymmetry": 0.0}, "I": {"Vzz_1e21_V_per_m2": 12.9, "asymmetry": 0.0, "isotope": "127I", "quadrupole_coupling_size_MHz": 215, "highest_NQR_line_MHz": 64.5}, "Br": {"Vzz_1e21_V_per_m2": 11.0, "asymmetry": 0.0, "isotope": "79Br", "quadrupole_coupling_size_MHz": 81.8, "highest_NQR_line_MHz": 40.9}, "Cl": {"Vzz_1e21_V_per_m2": 7.88, "asymmetry": 0.22, "Vzz_axis": "at right angles to c (towards a neighbouring Pb)", "isotope": "35Cl", "quadrupole_coupling_size_MHz": 15.6, "highest_NQR_line_MHz": 7.84}}}, "ground_state": {"method": "r²SCAN+rVV10", "program": "dft", "energy_above_hull_meV_per_atom": 8, "magnetic_order": "none"}, "notes_on_the_results": {"notes": ["By Löwdin's projections, Cl's p orbital along the axis of Vzz holds 1.70 electrons, and the two across it 1.88 each on average. These counts move charge from anions to cations, so they compare only between sites with like neighbours, and to about 0.03 electron. In our tests an imbalance of under 0.2 electron followed the gradient poorly."]}, "run_times": {"this_property": ["r²SCAN+rVV10 single point with electric field gradients (7 atoms, 147 k-points): 46 s on 4 vCPUs (Intel Xeon).", "r²SCAN+rVV10 single point (7 atoms, 147 k-points): 41 s on 4 vCPUs (Intel Xeon).", "Together these used 5.8 vCPU-minutes."]}}